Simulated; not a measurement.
{"formula": "Mg5MnAg6", "space_group": "Immm", "property": "relaxed structure and formation energy", "method": {"name": "r²SCAN", "program": "dft", "known_error": "On magnetic metals in our tests, it missed measured formation enthalpies by 0.08 eV per atom and volumes by 2% on average. Its competing phases and elements may have used any of our builds. Put on one zero, their energies agreed within 0.13 meV per atom in nine of ten, but about one magnetic run in fifty ended in another state."}, "notes": ["A learned potential took the relaxation's first steps, and DFT finished it. No distortion of lower symmetry was looked for, except any that an order of spins or orbitals brings, so the crystal may be unstable against one.", "The hull is built from a list of measured and predicted phases of these elements, in the same method. Most of those were relaxed by a learned potential and then loosely by DFT, which in a few left the potential's cell as it was.", "In our tests the cohesive energies of 22 transition metals missed by 0.4 eV per atom on average, and a compound carries its elements' errors in proportion.", "The states at the Fermi level are averaged over about 0.1 eV.", "A label such as Mg1 counts that element's sites, in the structure's order.", "The formation energy is relative to hcp Mg, antiferromagnetic δ-Mn (lower in r²SCAN than its usual form) and fcc Ag.", "Our list of phases has no other structure of this formula, so none was compared.", "r²SCAN can give a metal moments that are too large, or that the real one lacks, and can choose the wrong order."], "structure": {"cell": {"a": 4.65, "b": 6.563, "c": 13.988}, "sites": [["Mg", "2a", 0, 0, 0], ["Mg", "4i", 0, 0, 0.3332], ["Mg", "4j", 0.5, 0, 0.1664], ["Mn", "2d", 0.5, 0, 0.5], ["Ag", "4h", 0, 0.2441, 0.5], ["Ag", "8l", 0, 0.2529, 0.1648]], "relaxed_in": "r²SCAN", "before_relaxation": {"source": "a calculated one from the Alexandria database", "space_group": "Immm", "cell": {"a": 4.633, "b": 6.769, "c": 13.89}, "sites": [["Mg", "2a", 0, 0, 0], ["Mg", "4i", 0, 0, 0.3338], ["Mg", "4j", 0.5, 0, 0.1664], ["Mn", "2d", 0.5, 0, 0.5], ["Ag", "4h", 0, 0.2433, 0.5], ["Ag", "8l", 0, 0.2524, 0.1644]]}}, "values": {"formation_energy_eV_per_atom": -0.16, "energy_above_hull_meV_per_atom": 22, "cohesive_energy_eV_per_atom": 2.58, "band_gap_eV": 0.0, "states_at_fermi_level_per_eV_per_atom": 0.3, "unenhanced_sommerfeld_coefficient_mJ_per_K2_per_mol_of_atoms": 0.71, "density_g_per_cm3": 6.41, "volume_Å3_per_atom": 17.79, "magnetic_order": "antiferromagnetic", "kind_of_order_is_decided_in_this_method": true, "net_moment_μB_per_formula_unit": 0.0, "dimensions_of_bonding": 3, "is_polar": false, "nearest_neighbours_Å": {"Mn–Ag": 2.82, "Mg–Ag": 2.83}, "neighbours": {"Mg1": "8 Ag (4 at 2.84 and 4 at 2.87 Å), 2 Mn at 3.28 Å and 4 Mg at 3.29 Å", "Mg2": "8 Ag (6 at 2.83 and 2 at 2.88 Å), 4 Mg (2 at 3.28 and 2 at 3.29 Å) and 2 Mn at 3.29 Å", "Mg3": "8 Ag (6 at 2.86 and 2 at 2.87 Å) and 6 Mg (2 at 3.28 and 4 at 3.29 Å)", "Mn": "8 Ag at 2.82 Å and 6 Mg (2 at 3.28 and 4 at 3.29 Å)", "Ag1": "2 Mn at 2.82 Å, 6 Mg (2 at 2.83 and 4 at 2.87 Å) and 6 Ag (1 at 3.20, 4 at 3.27 and 1 at 3.36 Å)", "Ag2": "1 Mn at 2.82 Å, 7 Mg at 2.83 to 2.88 Å and 6 Ag at 3.24 to 3.33 Å"}, "lowest_mixture_of_other_formulas": [{"formula": "MgAg", "space_group": "Pm-3m", "share_of_atoms": 0.792, "formation_energy_eV_per_atom": -0.211, "structure_is_from": "the Materials Project"}, {"formula": "Mn2Ag", "space_group": "I4/mmm", "share_of_atoms": 0.125, "formation_energy_eV_per_atom": -0.03, "structure_is_from": "our own calculations"}, {"formula": "MgAg3", "space_group": "Cmcm", "share_of_atoms": 0.083, "formation_energy_eV_per_atom": -0.13, "structure_is_by_analogy": true}], "energy_above_that_mixture_meV_per_atom": 22}, "run_times": {"relaxation_and_ground_state": ["The learned potential PET-OMat, first guess at the structure, which DFT may not use (12 atoms): 7 s on 4 vCPUs (Intel Xeon).", "r²SCAN single point, 2 runs (12 atoms, spin-polarised): 27 s (48 k-points) and 40 s (192 k-points, light settings) on 4 vCPUs (Intel Xeon).", "r²SCAN single point, 9 runs (spin-polarised): from 9 s (12 atoms, 240 k-points, light settings) to 74 s (24 atoms, 144 k-points, light settings) on 16 vCPUs, summing to 4.0 min.", "r²SCAN relaxation, 4 runs (spin-polarised): from 14 s (12 atoms, 200 k-points, 5 steps) to 31 s (24 atoms, 216 k-points, 4 steps) on 16 vCPUs (AMD EPYC), summing to 90 s.", "r²SCAN single point with band energies (24 atoms, 216 k-points, bands at 115 k-points, spin-polarised): 50 s on 16 vCPUs (AMD EPYC).", "Together these used 1.8 vCPU-hours."]}}